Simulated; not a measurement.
{"series": "The step along [1-11] between (110) terraces, on the (3 2 -1) faces of bcc crystals", "what_changes": "the crystal", "about": "These values are gathered from the members' own records, and the series may have further members that aren't given here. A pair of members is compared in the methods that have both. The methods disagree on it if two put it in opposite orders, each by more than any stated margin, and it's otherwise too close to tell if one is within that margin. Signs are counted likewise. A percentage is null where the mean size is within the margin. Agreement between methods doesn't show that they're right.", "quantities": [{"quantity": "the step's energy, in meV/Å", "methods_and_checks": ["Single points in VASP on PBEsol's structures, each stretched to the method's own bulk lattice, at 0 K and with no reconstruction. The slabs are about 18 Å thick, with 0.3 eV of smearing. The method missed our check against 13 measured step energies: r²SCAN+rVV10 was within 20% on Cu, Ag, Pt and Pb, but far off on TiN(111) and Nb(110). Its dipoles were 28% and 76% under two measured ones."], "members": [{"member": "Mo", "r²SCAN+rVV10": 175.6, "PBEsol": 167.3, "RPBE": 139.7, "LDA": 170.0}, {"member": "Ta", "note": "In r²SCAN+rVV10, spin lowers the thinner slab by 8 meV for each period of step, so that method's values, which are without spin, aren't of its lowest state. The other methods weren't tried with spin.", "r²SCAN+rVV10": 197.6, "PBEsol": 188.4, "RPBE": 163.2, "LDA": 190.8}, {"member": "W", "r²SCAN+rVV10": 216.9, "PBEsol": 205.8, "RPBE": 177.0, "LDA": 206.2}], "agreement": {"margin": 3.0, "all methods": {"on_each_member's_sign": {"agree": 3, "disagree": 0}, "on_each_pair's_order": {"agree": 3, "disagree": 0}}, "PBEsol against r²SCAN+rVV10": {"on_each_member's_sign": {"agree": 3, "disagree": 0}, "on_each_pair's_order": {"agree": 3, "disagree": 0}, "mean_difference": -9.53, "mean_absolute_difference_as_percent_of_the_mean_size": 4.8, "mean_absolute_difference_in_changes_between_members_as_percent_of_their_mean_size": 6.8}, "RPBE against r²SCAN+rVV10": {"on_each_member's_sign": {"agree": 3, "disagree": 0}, "on_each_pair's_order": {"agree": 3, "disagree": 0}, "mean_difference": -36.7, "mean_absolute_difference_as_percent_of_the_mean_size": 18.7, "mean_absolute_difference_in_changes_between_members_as_percent_of_their_mean_size": 13.3}, "LDA against r²SCAN+rVV10": {"on_each_member's_sign": {"agree": 3, "disagree": 0}, "on_each_pair's_order": {"agree": 3, "disagree": 0}, "mean_difference": -7.7, "mean_absolute_difference_as_percent_of_the_mean_size": 3.9, "mean_absolute_difference_in_changes_between_members_as_percent_of_their_mean_size": 12.3}}}, {"quantity": "the step's dipole, in debye for each period", "methods_and_checks": ["Single points in VASP on PBEsol's structures, each stretched to the method's own bulk lattice, at 0 K and with no reconstruction. The slabs are about 18 Å thick, with 0.3 eV of smearing. The method missed our check against 13 measured step energies: r²SCAN+rVV10 was within 20% on Cu, Ag, Pt and Pb, but far off on TiN(111) and Nb(110). Its dipoles were 28% and 76% under two measured ones."], "members": [{"member": "Mo", "r²SCAN+rVV10": 0.194, "PBEsol": 0.18, "RPBE": 0.177, "LDA": 0.172}, {"member": "Ta", "note": "In r²SCAN+rVV10, spin lowers the thinner slab by 8 meV for each period of step, so that method's values, which are without spin, aren't of its lowest state. The other methods weren't tried with spin.", "r²SCAN+rVV10": 0.385, "PBEsol": 0.33, "RPBE": 0.345, "LDA": 0.302}, {"member": "W", "r²SCAN+rVV10": 0.211, "PBEsol": 0.186, "RPBE": 0.19, "LDA": 0.174}], "agreement": {"margin": 0.02, "all methods": {"on_each_member's_sign": {"agree": 3, "disagree": 0}, "on_each_pair's_order": {"agree": 2, "disagree": 0, "too_close_to_tell": 1}}, "PBEsol against r²SCAN+rVV10": {"on_each_member's_sign": {"agree": 3, "disagree": 0}, "on_each_pair's_order": {"agree": 2, "disagree": 0, "too_close_to_tell": 1}, "mean_difference": -0.0313, "mean_absolute_difference_as_percent_of_the_mean_size": 11.9, "mean_absolute_difference_in_changes_between_members_as_percent_of_their_mean_size": 21.5}, "RPBE against r²SCAN+rVV10": {"on_each_member's_sign": {"agree": 3, "disagree": 0}, "on_each_pair's_order": {"agree": 2, "disagree": 0, "too_close_to_tell": 1}, "mean_difference": -0.026, "mean_absolute_difference_as_percent_of_the_mean_size": 9.9, "mean_absolute_difference_in_changes_between_members_as_percent_of_their_mean_size": 12.0}, "LDA against r²SCAN+rVV10": {"on_each_member's_sign": {"agree": 3, "disagree": 0}, "on_each_pair's_order": {"agree": 2, "disagree": 0, "too_close_to_tell": 1}, "mean_difference": -0.0473, "mean_absolute_difference_as_percent_of_the_mean_size": 18.0, "mean_absolute_difference_in_changes_between_members_as_percent_of_their_mean_size": 31.9}}}]}